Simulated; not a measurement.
{"formula": "CeC2", "space_group": "I4/mmm", "property": "relaxed structure and ground state", "method": {"name": "B3LYP", "program": "dft", "in_general": "The crystal is relaxed with density functional theory in a plane-wave PAW code, using B3LYP, a hybrid functional that was fitted to molecules, with a fifth of exact exchange, with spin. DFT starts from a learned potential's guess (PET-MAD or PET-OMat) where that lies near the starting structure, and from the starting structure too where the guess goes far. A few collinear magnetic orders are tried wherever a moment survives, and the relaxation keeps the starting symmetry unless such an order lowers it. All this is at 0 K, for perfectly ordered crystals, without zero-point energy, spin–orbit coupling, a Hubbard U or long-range dispersion forces. Here r²SCAN relaxes each crystal first and searches its magnetic orders. B3LYP then relaxes it again on a coarser k-mesh, and its energy is corrected to the usual mesh by the change that r²SCAN shows between the two. In HSE06, where we tested it, that leaves an error of about 2 meV per atom in an insulator, and up to 20 in a metal. Where both functionals give a crystal no moments and a gap of over 0.15 eV, and r²SCAN shows that the coarser mesh displaces its structure, that is corrected in the same way.", "caveats": ["Elemental Ce has several states of the f electrons in B3LYP, and we haven't checked that the lowest is found. So a formation energy is less sure than usual."]}, "notes": ["Ce's 4f electrons are in the valence. Functionals often place such levels poorly, and we haven't tested B3LYP on them.", "B3LYP began from r²SCAN's result, and ran on a coarser k-mesh. Its energy is corrected to the usual mesh by the change that r²SCAN shows between the two, which in a metal leaves it uncertain by 5 to 20 meV per atom.", "Elemental Ce has several states of the f electrons in B3LYP, and we haven't checked that the lowest is found. So a formation energy is less sure than usual."], "values": {"volume_Å3_per_atom": 16.88, "density_g_per_cm3": 5.38, "formation_energy_eV_per_atom": -0.352, "band_gap_eV": 0.0, "magnetic_order": "antiferromagnetic", "net_spin_moment_μB_per_formula_unit": 0.0, "largest_atomic_spin_moment_μB": 0.95}, "structure": {"cell": {"a": 3.944, "c": 6.512}, "sites": [["Ce", "2a", 0, 0, 0], ["C", "4e", 0, 0, 0.4018]], "relaxed_in": "B3LYP", "starting_structure": "a measured one from the Crystallography Open Database", "before_relaxation": {"space_group": "I4/mmm", "cell": {"a": 3.875, "c": 6.477}, "sites": [["Ce", "2a", 0, 0, 0], ["C", "4e", 0, 0, 0.4011]]}}, "measured": ["Measured at an unlisted temperature: a = 3.875 Å and c = 6.477 Å (Atoji, Journal of Chemical Physics 46, 1891, 1967; COD 1528322). The relaxed volume is 4.2% larger. In the measured cell, the relaxed fractional coordinates put every atom within 0.01 Å of its measured place."], "notes_on_the_results": {"notes": ["Relaxed CeC₂: space group I4/mmm, 3 atoms in the primitive cell, 16.88 Å³ per atom, 5.38 g/cm³", "Neighbours: Ce has 10 C (2 at 2.62 and 8 at 2.86 Å) and 4 Ce at 3.94 Å. C has 1 C at 1.28 Å and 5 Ce (1 at 2.62 and 4 at 2.86 Å).", "Formation energy: −0.352 eV per atom, from double hcp Ce (space group P6_3/mmc, ferromagnetic in the lowest state that our search found in B3LYP; B3LYP puts this form 18 meV per atom lower than fcc Ce) and graphite (space group P6_3/mmc).", "Magnetism: undecided, since B3LYP can't rank its best parallel and opposed orders. The results here are for the one that is antiferromagnetic, with no net moment. Spins are parallel out to 3.94 Å, and opposed in all of the Ce–Ce pairs at 4.29 Å and in none at 5.58 Å. The spins form alternating (001) layers, 3.3 Å apart. The moments within atomic spheres, whose radii are about 0.4 of each atom's shortest bond and so grow with it, are Ce ±0.95 μB. r²SCAN searched the magnetic orders from nine collinear starts, and its best with opposed spins was then relaxed in B3LYP, as were parallel spins. In B3LYP it lies 3.3 meV per Ce below them, give or take 60 on these k-meshes, which is too little to rank them. The order that can't be ranked against this one has a net moment. In r²SCAN itself, the best order with opposed spins lies 9.1 meV per Ce below parallel spins.", "r²SCAN had relaxed the crystal to 15.49 Å³ per atom.", "Band gap (B3LYP): none, so it is a metal."]}, "run_times": {"this_calculation": ["r²SCAN single point, 17 runs: from 7 s (3 atoms, 9×9×9 k-mesh, light settings) to 2.0 min (12 atoms, 216 k-points, spin-polarised, light settings) on 4 vCPUs (Intel Xeon), summing to 11 min.", "r²SCAN single point (6 atoms, 2,304 k-points, spin-polarised): 15 s on 16 vCPUs (AMD EPYC).", "r²SCAN relaxation (3 atoms, 800 k-points, spin-polarised, 6 steps): 66 s on 4 vCPUs (Intel Xeon).", "r²SCAN relaxation, 5 runs (spin-polarised): from 16 s (6 atoms, 384 k-points, 5 steps) to 67 s (3 atoms, 17×17×17 k-mesh, 8 steps) on 16 vCPUs, summing to 4.0 min.", "B3LYP single point, 4 runs (spin-polarised): from 59 s (6 atoms, 256 k-points) to 2.1 min (3 atoms, 8×8×8 k-mesh) on 16 vCPUs, summing to 5.9 min.", "PBEsol+U single point, 4 runs (spin-polarised): from 2 s to 6 s (both of those: 6 atoms, 32 k-points) on 4 vCPUs, summing to 16 s.", "PBEsol+U search for the lowest filling of the orbitals, 2 runs (spin-polarised, light settings): 4 s (3 atoms, 75 k-points) and 29 s (6 atoms, 32 k-points) on 4 vCPUs (Intel Xeon).", "B3LYP relaxation, 2 runs (spin-polarised, 5 steps): 3.9 min (3 atoms, 8×8×8 k-mesh) and 7.9 min (6 atoms, 256 k-points) on 16 vCPUs (Intel Xeon).", "Together these used 6.7 vCPU-hours."]}}